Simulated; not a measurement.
{"formula": "SrMg2Pt", "space_group": "Cmcm", "property": "Raman spectrum", "method": {"name": "harmonic modes at Γ, from force constants by perturbation theory in r²SCAN", "program": "The DFT code, with our own scripts for the modes and their symmetries", "known_error": "In our tests on 8 metals, half of 23 measured Raman lines were met within 2.1%, but three were 13 to 15% off."}, "notes": ["The lines' areas aren't calculated.", "The k-points can move a metal's low modes far: in our tests a denser mesh raised one by half in one metal, and made a large imaginary one real in another.", "The values leave out spin–orbit coupling."], "caution": "Some of these results are doubtful; see the notes after them.", "values": {"lines_allowed_by_symmetry": 12, "strongest_line_cm-1": null, "strongest_line_percent_of_area": null, "strongest_line_efficiency_1e-9_per_cm_per_sr": null, "total_efficiency_1e-9_per_cm_per_sr": null, "lines": [{"frequency_cm-1": 54, "symmetry": "Ag", "kinetic_energy_and_motion": "Pt 85%"}, {"frequency_cm-1": 79, "symmetry": "B1g", "kinetic_energy_and_motion": "Pt 77%, Sr 22%"}, {"frequency_cm-1": 89, "symmetry": "B1g", "kinetic_energy_and_motion": "Sr 78%, Pt 22%"}, {"frequency_cm-1": 92, "symmetry": "B3g", "kinetic_energy_and_motion": "Pt 65%, Sr 35%"}, {"frequency_cm-1": 101, "symmetry": "B3g", "kinetic_energy_and_motion": "Sr 63%, Pt 34%"}, {"frequency_cm-1": 108, "symmetry": "Ag", "kinetic_energy_and_motion": "Sr 80%"}, {"frequency_cm-1": 172, "symmetry": "B3g", "kinetic_energy_and_motion": "Mg 97%"}, {"frequency_cm-1": 201, "symmetry": "Ag", "kinetic_energy_and_motion": "Mg 93%"}, {"frequency_cm-1": 234, "symmetry": "B3g", "kinetic_energy_and_motion": "Mg 100%"}, {"frequency_cm-1": 260, "symmetry": "B1g", "kinetic_energy_and_motion": "Mg 98%"}, {"frequency_cm-1": 270, "symmetry": "B2g", "kinetic_energy_and_motion": "Mg 100%"}, {"frequency_cm-1": 272, "symmetry": "Ag", "kinetic_energy_and_motion": "Mg 99%"}], "optical_modes_by_where_symmetry_allows_them": {"Raman": "4Ag + 3B1g + B2g + 4B3g", "infrared": "3B1u + 3B2u + 2B3u", "neither Raman nor infrared": "Au"}}, "structure": {"cell": {"a": 4.338, "b": 11.295, "c": 8.131}, "sites": [["Sr", "4c", 0, 0.0515, 0.25], ["Mg", "8f", 0, 0.3297, 0.0617], ["Pt", "4c", 0, 0.7691, 0.25]], "relaxed_in": "r²SCAN", "starting_structure": "a calculated one from the Materials Cloud three-dimensional crystals database, as copied in the data set Massive Atomic Diversity"}, "ground_state": {"method": "r²SCAN", "program": "dft", "energy_above_hull_meV_per_atom": 0, "magnetic_order": "none"}, "notes_on_the_results": {"notes": ["In r²SCAN the crystal has no gap, so any laser would be in resonance.", "A separate calculation of its harmonic spectrum, by frozen waves, found no imaginary mode at its own wavevectors."]}, "run_times": {"this_property": ["r²SCAN DFPT Γ-point phonons with their ground state (8 atoms, 480 k-points): 5.5 min on 16 vCPUs (AMD EPYC)."]}}